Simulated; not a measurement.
{"formula": "La2Cu5Zn12", "space_group": "R-3m", "property": "orbital make-up of the electronic states", "method": {"name": "r²SCAN, with Löwdin's projections of the states", "program": "our DFT code", "known_error": "In our tests on 61 crystals, our DFT code and VASP agreed within 0.05 eV on a centre and 1 point on a share nine times in ten, but another choice of orbitals often changes a share by 10 to 60% of itself, and typically moves a centre by 0.1 eV, or by 0.3 for an early metal's d and 0.7 for a metal's p."}, "notes": ["Our DFT code projects the states on free atoms' orbitals, made orthogonal by Löwdin's method, and our own script averages over energy, so counts and shares are approximate.", "A shell's centre is the mean energy of the middle 80% of its filled states, over all its element's atoms, and its marks are the means around their 10% and 90% points. Its count includes its share of the bonds, so a formally empty shell has one too.", "In our tests against measurement (in arXiv:1505.05245 and arXiv:2007.11150), r²SCAN put the d states of Zn and Cd 1.6 to 3.2 eV too high.", "Energies are from the Fermi level, and states are counted down to −12 eV, or −17 for La 5d and Zn 3d. A shell may have gaps between its marks, so its centre is a mean and needn't be a level. Weight in a distant band can pull a mark far out, and the centre too.", "Densities of states are of both spins, and are converged to about 5%, except beside narrow peaks and in dips. Those at the Fermi level are averaged over about 0.1 eV, so beside a steep edge they take in its tail.", "The d shell of La is wide enough to take in part of the neighbours' states, so its weight in the filled states and at the Fermi level can be too high.", "The f shell of La is empty in the free atom, so its count is mixed in from other states, and its weight in the filled states and at the Fermi level depends much on the projection."], "caution": "Some of these results are doubtful; see the notes after them.", "values": {"filled_shells": {"La 5d": {"electrons_per_atom": 3.2, "centre_eV": -2.04, "lower_mark_eV": -6.4, "upper_mark_eV": -0.3}, "La 4f": {"electrons_per_atom": 0.2, "centre_eV": -1.8, "lower_mark_eV": -5.9, "upper_mark_eV": -0.2}, "Cu 3d": {"electrons_per_atom": 9.8, "centre_eV": -3.15, "lower_mark_eV": -4.1, "upper_mark_eV": -2.2}, "Zn 3d": {"electrons_per_atom": 10.0, "centre_eV": -7.5, "lower_mark_eV": -8.1, "upper_mark_eV": -7.0}}, "states_at_the_fermi_level_per_eV_per_atom": 0.39, "mean_states_per_eV_per_atom_in_ranges_from_the_fermi_level": {"−1.5 to 0 eV": 0.43, "−0.3 to 0 eV": 0.35, "0 to 0.3 eV": 0.36, "0 to 1.5 eV": 0.28}, "shares_at_the_fermi_level_percent": {"La 5d": 34, "Cu 3d": 7, "La 4f": 3, "Zn 3d": 2, "the rest": 55}, "states_at_the_fermi_level_per_eV_per_atom_of_its_element": {"La 5d": 1.25, "La 4f": 0.11, "Cu 3d": 0.098, "Zn 3d": 0.01}}, "structure": {"cell": {"a": 8.896, "c": 12.956}, "sites": [["La", "6c", 0, 0, 0.3401], ["Cu", "6c", 0, 0, 0.1001], ["Cu", "9d", 0.5, 0, 0.5], ["Zn", "18f", 0.2839, 0, 0], ["Zn", "18h", 0.1624, 0.8376, 0.1791]], "relaxed_in": "r²SCAN", "starting_structure": "a calculated one from the Alexandria database"}, "ground_state": {"method": "r²SCAN", "program": "our DFT code", "energy_above_hull_meV_per_atom": 20, "magnetic_order": "none"}, "notes_on_the_results": {"notes": ["Within 1.5 eV of the Fermi level the density of states, per eV and atom and averaged over about 0.1 eV, is highest (0.52) at −0.45 eV. Within 1.5 eV of the Fermi level it is lowest (0.18) at +1.00 eV.", "The rest of the states lies in shells that aren't named, such as most elements' outer s, or in no orbital, as between the atoms. At the Fermi level it is so large that the named shells are a poor description. Most metals' empty p shells aren't projected on, so their neighbours' counts and shares take in part of that weight."]}, "run_times": {"this_property": ["Our DFT code, r²SCAN single point with density of states (19 atoms, 6×6×6 k-mesh, 10×10×10 k-mesh for the density of states): 41 s on 16 vCPUs (AMD EPYC)."]}}